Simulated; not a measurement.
{"formula": "HfO2", "crystal": "monoclinic HfO2", "space_group": "P2_1/c", "property": "how much a point defect lowers the lattice thermal conductivity", "of": {"defect": "C between the atoms", "charge": 0, "unpaired_electrons": 0, "masses_amu": {"C": 12.0}, "1e20_per_cm3_as_percent_of_the_atoms": 0.11}, "series": ["Defects between the atoms in monoclinic HfO2, at a charge of 0, as scatterers of heat", "C between the atoms in monoclinic HfO2, at each charge, as a scatterer of heat", "C between the atoms in different crystals, at a charge of 0, as a scatterer of heat"], "method": {"programs": "VASP 6.6.1 for the forces, phono3py 4.13 for three-phonon scattering and the Boltzmann equation, FourPhonon 1.3 for four-phonon scattering, and our own scripts for the sum over the three lowest branches, isotope scattering (by Tamura's formula), relaxations, force constants and T-matrix", "steps": ["The defect's spin and starting structure were taken from a separate search of ours in VASP, among several structures. By that search's energies in r²SCAN, set against HSE06's band edges, this is its stable charge for Fermi levels from 3.54 to 3.56 eV above the valence-band top, in a gap of 5.68 eV.", "It was relaxed in r²SCAN in supercells of 72 and 144 sites, and from r²SCAN's structure in HSE06 and in PBEsol in 72, each at that method's own lattice constants. Its distances and stretching constants are given for the large supercell in r²SCAN, and for the small one in the other two.", "In each of those, force constants were calculated for the guest and its first neighbours, and for any far-moved or spin-bearing atoms and their neighbours, by moves of ±0.02 Å, with symmetry used for equivalent atoms. HSE06 and PBEsol take the change from the small supercell to the large one from r²SCAN. Further out, to about 9 Å, the change in the force constants comes from the defect's strain and the pure crystal's third-order constants.", "Each phonon's rate of scattering is the T-matrix's, which holds to all orders for one defect in an endless crystal (after Mingo and others, 2010). It's averaged over the defect's orientations, multiplied by the concentration, and added to the phonon's other rates. A rate that is given for a frequency is a weighted mean over the phonons within about 12% of it, each scaled to it as the fourth power (or within about 20% and as the square, for the pure crystal's). So near a sharp resonance it can be far from the rate at that very frequency. Mass and bonds interfere, so their separate parts don't add up to the whole. A resonance here is a frequency at which one scattering channel's phase shift rises through an odd multiple of π/2, where that channel scatters as strongly as it can. It may be sharp or very broad, and is counted only if the shift goes on by at least 0.1π before it falls back. The shifts are found with the crystal's spectrum smoothed over about 0.2% of its highest frequency, so a resonance that needs a sharper feature of that spectrum, such as a flat band's edge, isn't counted. In 200 tests on coarser grids of frequencies and wavevectors, 96% gave the same result within 3%. In the others the lowest resonance moved by up to 60%, or was found on only one grid.", "The pure crystal was relaxed in each method, at 0 K and with no thermal expansion. HSE06's was relaxed in r²SCAN with the hybrid's change in the forces and stress added, as found in a supercell of 72 atoms.", "Its harmonic force constants come from moving each atom by ±0.02 Å, in r²SCAN in a supercell of 144 atoms. HSE06's and PBEsol's are those, plus the method's own difference from r²SCAN in 72 atoms. Each supercell has one k-point, away from Γ, and a cutoff of 420 eV. The dipoles' long-range part has VASP's Born charges in PBEsol, and the electronic permittivity in r²SCAN from our DFT code. It's multiplied by 1.03 in HSE06 and 0.92 in PBEsol, as fitted to their distant force constants.", "Its third- and fourth-order constants were fitted to the forces in small, randomly shaken supercells, in r²SCAN and in PBEsol. HSE06 has no fit of its own. It takes r²SCAN's, with the third order multiplied by 1.02, the ratio of the two methods' cubic forces in one shaken supercell.", "The conductivity is the lattice's alone, with three-phonon, four-phonon and natural isotope scattering, and is a mean over directions unless one is named. Relaxation times were summed over a mesh of 2,197 wavevectors, except in the three lowest branches, which our own script summed over 6,000 distinct ones that crowd towards Γ. There the three- and four-phonon rates are interpolated, with the three-phonon ones near Γ calculated on meshes two and four times as fine. For longer waves than were calculated, both are taken to fall as the square of the frequency. What the full solution of the Boltzmann equation adds to the relaxation times' result was taken from a mesh of 125 wavevectors, and the tunnelling between branches was added."], "known_error": "This method missed our pass mark against measurements at 300 K. For 11 impurities that give few free carriers, r²SCAN's added thermal resistivity is typically off by a factor of 1.6, either way, where the mark was 1.5. The worst three are off by 2.5 to 3, and the conductivity itself typically by 22%. Of 21 pairs of their samples that differ clearly, 15 are in the right order. A twelfth impurity gave no result. No oxide or interstitial is in that check. The change in the force constants is cut off beyond the nearest atoms, in every method alike. Against r²SCAN's own forces for a frozen sound wave, on ten dopants, that put the bonds' part of the scattering off by about 10% in the middle of the acoustic band, and by a typical factor of 1.5 (2.7 at worst) at the lowest frequencies tested, either way. Against published calculations of 12 defects, r²SCAN's added resistivity is within 40% for nine. For three shallow dopants it's about two to four times smaller than theirs, which we haven't explained."}, "results": {"r²SCAN": {"mean_conductivity_at_300_K_W_per_m_K": {"pure": 13.1, "1e17 per cm³": 13.1, "1e18 per cm³": 13.1, "1e19 per cm³": 12.9, "1e20 per cm³": 11.4, "1e21 per cm³": 6.95}, "defects_per_cm3_that_lower_it_by": {"a tenth": 7.4e+19, "half": "over 1e21"}, "with_1e20_defects_per_cm3": {"fall_at_300_K_percent": 13, "added_thermal_resistivity_at_300_K_m_K_per_kW": 11, "conductivity_at_300_K_with_part_of_the_scattering_W_per_m_K": {"the change of the bonds alone, as if the guest had no mass": 11.5}, "other_conductivities_W_per_m_K": {"along a, at 300 K": {"pure": 13.1, "with_defects": 11.5}, "along b, at 300 K": {"pure": 14.9, "with_defects": 12.9}, "across a and b, at 300 K": {"pure": 11.2, "with_defects": 9.82}, "at 200 K": {"pure": 21.7, "with_defects": 17.3}, "at 400 K": {"pure": 9.51, "with_defects": 8.66}, "at 600 K": {"pure": 6.32, "with_defects": 5.97}, "with boundaries that limit free paths to 20 nm, at 300 K": {"pure": 5.41, "with_defects": 4.79}, "with boundaries that limit free paths to 100 nm, at 300 K": {"pure": 8.42, "with_defects": 7.25}, "with boundaries that limit free paths to 1000 nm, at 300 K": {"pure": 11.4, "with_defects": 9.79}}, "below_which_half_of_the_heat_is_carried_by_relaxation_times_at_300_K": {"frequency_THz": {"pure": 2.3}, "free_path_nm": {"pure": 41}}, "mean_scattering_rates_of_phonons_at_300_K_per_ns": {"1.5 THz": {"by_the_defects": 2.3, "by_their_bonds_alone": 2.3, "in_the_pure_crystal": 40}, "2 THz": {"by_the_defects": 6.6, "by_their_bonds_alone": 6.3, "in_the_pure_crystal": 61}, "3 THz": {"by_the_defects": 41, "by_their_bonds_alone": 38, "in_the_pure_crystal": 120}, "4 THz": {"by_the_defects": 65, "by_their_bonds_alone": 64, "in_the_pure_crystal": 180}, "6 THz": {"by_the_defects": 97, "by_their_bonds_alone": 97, "in_the_pure_crystal": 330}, "8 THz": {"by_the_defects": 110, "by_their_bonds_alone": 100, "in_the_pure_crystal": 670}}}, "lowest_resonance": {"frequency_THz": 5.3}, "the_guest's_neighbours": [{"to": "1 O", "distance_Å": 1.38, "stretching_constant_eV_per_Å2": 20.9}, {"to": "1 O", "distance_Å": 2.14, "stretching_constant_eV_per_Å2": -0.3}, {"to": "1 O", "distance_Å": 2.16, "stretching_constant_eV_per_Å2": -0.2}, {"to": "1 Hf", "distance_Å": 2.18, "stretching_constant_eV_per_Å2": 13.6}, {"to": "1 Hf", "distance_Å": 2.3, "stretching_constant_eV_per_Å2": 7.8}, {"to": "1 O", "distance_Å": 2.55, "stretching_constant_eV_per_Å2": 2.1}], "principal_stiffnesses_against_moving_that_atom_alone_eV_per_Å2": {"C": [7.2, 21.8, 32.8]}}, "HSE06": {"no_result": "In r²SCAN the defect relaxed to different structures in the two supercells, with an atom 0.28 Å apart, so the small supercell's force constants in HSE06 can't be corrected for its size."}, "PBEsol": {"no_result": "In r²SCAN the defect relaxed to different structures in the two supercells, with an atom 0.28 Å apart, so the small supercell's force constants in PBEsol can't be corrected for its size."}}, "agreement": "Fewer than two methods gave a result, so there's nothing to compare.", "structure": {"host": {"cell_in_Å": {"r²SCAN": {"a": 5.09, "b": 5.158, "c": 5.266, "β": 99.473}, "HSE06": {"a": 5.091, "b": 5.147, "c": 5.263, "β": 99.523}, "PBEsol": {"a": 5.075, "b": 5.156, "c": 5.243, "β": 99.625}}, "sites_in_r²SCAN": [["Hf", "4e", 0.2237, 0.0417, 0.2922], ["O", "4e", 0.0523, 0.7422, 0.5209], ["O", "4e", 0.4295, 0.1655, 0.6568]], "starting_structure": "a measured one from the Crystallography Open Database"}, "the_guest's_place_in_r²SCAN_as_fractions_of_the_cell": [0.506, 0.936, 0.976], "nearby_atoms_in_r²SCAN_in_Å_from_the_guest_with_x_along_a_and_y_in_the_plane_of_a_and_b": [["C", 0.0, 0.0, 0.0], ["O", 0.18, -1.22, -0.62], ["O", -0.01, -0.7, 2.02], ["O", -0.08, 1.29, -1.74], ["Hf", 1.67, 0.23, -1.38], ["Hf", -1.62, 0.5, 1.55], ["O", -0.63, 2.24, 1.04], ["O", -2.46, -1.0, 0.24], ["Hf", 1.23, -2.12, 1.27], ["O", 2.69, -0.94, 0.23], ["O", 2.35, 1.67, 0.02], ["Hf", -1.43, -2.54, -0.96], ["Hf", -1.28, 2.72, -0.93], ["O", -1.93, -1.02, -2.35], ["O", -2.84, 1.56, 0.0], ["O", -0.52, -3.14, 0.89], ["O", 0.85, -0.55, -3.22]]}, "notes": {"on all the methods": ["These values are for this defect alone, spread at random, with no clusters or precipitates. The higher concentrations may be far more than the crystal can dissolve.", "Spin–orbit coupling is left out.", "In r²SCAN, the added resistivity at 1e20 per cm³ changes by 0.75% without the finest mesh of wavevectors, by relaxation times.", "One of the pure crystal's shear moduli can be found from its long waves in two ways, which elasticity requires to agree. As speeds of sound, they differ by 9% in r²SCAN, probably from errors in the supercell's most distant force constants. ", "The fit of r²SCAN's third-order constants leaves 9.4% of the cubic forces unexplained, against 3 to 6% in most of our crystals, so the pure crystal's scattering is less sure.", "The pure crystal's own force constants and scattering rates were calculated once beforehand, in 731 core-hours, which the runs below leave out."], "on r²SCAN": ["So only the large supercell's force constants are used."]}, "run_times": ["r²SCAN relaxation in VASP (73 atoms): 754 s on 16 vCPUs (AMD EPYC).", "r²SCAN force constants in VASP, 4 runs (73 atoms): 1,048 to 2,354 s each on 16 vCPUs (AMD EPYC, Intel Xeon).", "the change in the force constants, and the supercell's stability, 4 runs: 2 s each on 4 vCPUs (AMD EPYC, Intel Xeon).", "r²SCAN relaxation in VASP, 2 runs (145 atoms): 841 to 1,774 s each on 32 vCPUs (AMD EPYC, Intel Xeon).", "r²SCAN force constants in VASP, 5 runs (145 atoms): 1,388 to 2,450 s each on 32 vCPUs (AMD EPYC, Intel Xeon).", "the T-matrix, and the Boltzmann equation in phono3py: 180 s on 16 vCPUs (AMD EPYC).", "the scattering's phase shifts, for any resonances: 66 s on 16 vCPUs (AMD EPYC).", "HSE06 relaxation in VASP, 2 runs (73 atoms): 1,534 to 1,562 s each on 16 vCPUs (Intel Xeon).", "HSE06 force constants in VASP, 9 runs (73 atoms): 1,648 to 3,022 s each on 16 vCPUs (AMD EPYC, Intel Xeon).", "PBEsol relaxation in VASP (73 atoms): 262 s on 16 vCPUs (Intel Xeon).", "PBEsol force constants in VASP (73 atoms): 1,768 s on 16 vCPUs (Intel Xeon)."]}